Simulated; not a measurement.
{"formula": "Sr4Al6O12Te", "space_group": "I-43m", "property": "lattice thermal conductivity", "of": {"temperature_K": 600}, "method": {"name": "the phonons' Boltzmann equation with three-phonon, four-phonon and isotope scattering, and wave-like tunnelling between branches, on forces from r²SCAN", "program": "The DFT code, phono3py 4.13 and FourPhonon 1.3, with our own scripts for the force constants", "known_error": "In our tests near 300 K, some in PBEsol, crystals that were too anharmonic for this method or had imaginary modes came out at 0.3 to 4 times the measured value."}, "notes": ["The crystal is taken as perfectly ordered, and any mixing of its elements on one kind of site, as in a solid solution, would usually lower the conductivity, and greatly if their masses differ widely.", "Wavevectors q are in the reciprocal axes of the conventional cell.", "The values leave out spin–orbit coupling.", "The remaining notes are on the crystal's structure and ground state.", "The gap in r²SCAN is typically 20 to 30% too narrow, by our tests.", "With spin–orbit coupling a gap in r²SCAN is usually too narrow, so it needn't be nearer the real one than the gap without."], "caution": "Some of these results are doubtful; see the notes after them.", "values": {"conductivity_W_per_m_K": null}, "structure": {"cell": {"a": 9.393}, "sites": [["Sr", "8c", 0.2075, 0.2075, 0.2075], ["Al", "12d", 0.25, 0.5, 0], ["O", "24g", 0.1564, 0.1564, 0.4653], ["Te", "2a", 0, 0, 0]], "relaxed_in": "r²SCAN", "starting_structure": "a calculated one from the Materials Project"}, "ground_state": {"method": "r²SCAN", "program": "dft", "energy_above_hull_meV_per_atom": 0, "magnetic_order": "none"}, "notes_on_the_results": {"notes": ["The conductivity isn't settled, since at 600 K the calculated widths of its phonons are on average 8.7% of their frequencies, and we trust this perturbation theory only up to 8%. Without four-phonon scattering, whose calculated rates are unsure once they are so high, the mean width would be 5.7%. The fitted force constants give no imaginary phonon.", "The solution itself came to 1.32 W/(m K), as a mean over directions. That and the figures below may be far off, and count as no values. In our tests, crystals that were too anharmonic mostly came out at 0.4 to 0.9 times their measured conductivities, but CuI at 4 times. The force constants were fitted to the forces in 48 randomly displaced supercells, with Born charges found by perturbation theory with r²SCAN.", "The heat capacity is 2.07 MJ/(m³ K). In displacements as large as classical thermal motion's, the cubic forces are 21% of the harmonic ones. The strongest bonds set that figure, which says little of a loosely held atom. Over all the modes, most of which carry little heat, the phonons' widths are on average 8.7% of their frequencies, and would be 5.7% without four-phonon scattering. Four-phonon collisions make 22% of the scattering of those that carry the heat.", "Half of the heat is carried by phonons below 249 cm⁻¹, and nine tenths below 545, in a spectrum that reaches 963 and whose widest gap runs from 714 to 837. Half is carried by free paths of over 1.2 nm, in modes that hold 5.5% of the heat capacity. Half is carried by phonons that are faster than 2.5 km/s, and half by those that live longer than 0.34 ps. These medians follow whichever modes still carry the heat, so more scattering can raise them.", "By frequency, in steps of 100 cm⁻¹ from zero, the shares of the heat are 40, 6, 10, 15, 14, 10 and 3%, with 3% above 700. By branch, counted from the lowest at each wavevector, the first 6 carry 14, 11, 8, 2, 1 and 2%, and the other 63 together 62%.", "These are the 8 modes with the largest shares of the heat on this mesh of 343 wavevectors, each with its number of equivalent wavevectors, its frequency, speed and lifetime, and their joint share: branch 1 at q = (1/7, 1/7, 0), ×12, 20 cm⁻¹, 2.7 km/s, 13 ps, 9.4%; branch 3 at q = (1/7, 1/7, 0), ×12, 43 cm⁻¹, 4.0 km/s, 3.1 ps, 4.9%; branch 2 at q = (1/7, 1/7, 0), ×12, 25 cm⁻¹, 2.7 km/s, 5.8 ps, 4.3%; branch 2 at q = (2/7, 1/7, 1/7), ×24, 39 cm⁻¹, 2.1 km/s, 3.9 ps, 2.6%; branch 2 at q = (2/7, 2/7, 0), ×12, 39 cm⁻¹, 2.4 km/s, 4.0 ps, 1.6%; branch 1 at q = (2/7, 0, 0), ×6, 35 cm⁻¹, 2.5 km/s, 5.7 ps, 1.5%; branch 2 at q = (2/7, 0, 0), ×6, 35 cm⁻¹, 2.5 km/s, 5.7 ps, 1.5%; branch 48 at q = (3/7, 2/7, 1/7), ×48, 490 cm⁻¹, 4.7 km/s, 0.30 ps, 1.5%. The modes nearest Γ also stand for the longer waves that the mesh misses, so their shares, and those of the lowest frequencies, depend on the mesh. The four-phonon rates are sampled at random, so the lifetime and share of a mode that is scattered mostly that way can be far off.", "It would be 16% higher without four-phonon scattering, 1% higher with one isotope of each element, and the same by relaxation times, which treat every collision as resisting the flow. Tunnelling between modes gives 53% of it, or 0.70 W/(m K), which is left out of the shares of the heat above. Our own correction for the longest sound waves, which phono3py's mesh samples poorly, gives 4% of the conductivity. In grains of 100 nm, whose walls scatter every phonon, it is 1.28 W/(m K), or 97% as much. Of the heat in those grains, tunnelling aside, half is carried below 268 cm⁻¹ and nine tenths below 549, and the lowest three branches carry 30%. Tunnelling isn't calculated again for the mean values without four-phonon scattering, with one isotope of each element and in grains, but is held at 0.70 W/(m K).", "By the fitted force constants, the lowest optical mode at Γ is 70 cm⁻¹, with 66% of its kinetic energy on Te and 21% on Sr; and the lowest mode of the waves that double the cell, at N, is 21 cm⁻¹, with 43% of its kinetic energy on Sr, 43% on Te and 10% on O. Under 40 cm⁻¹ the fit can be off by tens of cm⁻¹, and can hide a weak instability.", "At 600 K its phonons are strongly damped. Heat then also shifts their frequencies, which is left out, and can change the value by a third or more.", "A separate calculation of its harmonic spectrum, by frozen waves, found no imaginary mode at its own wavevectors."]}, "run_times": {"this_property": ["Drawing of randomly displaced supercells: 1 s on 4 vCPUs (AMD EPYC).", "r²SCAN single point, 48 runs: from 8 s (69 atoms, 4 k-points) to 43 s (115 atoms, 2×2×2 k-mesh) on 16 vCPUs (AMD EPYC), summing to 12 min.", "r²SCAN single point, 4 runs: from 13 s to 17 s (both of those: 69 atoms, 2 k-points) on 4 vCPUs (AMD EPYC), summing to 60 s.", "r²SCAN DFPT permittivity and Born charges with their ground state (23 atoms, 3×3×3 k-mesh, further k-points of its own for the field's response): 15 s on 16 vCPUs (AMD EPYC).", "phono3py and FourPhonon, phonon Boltzmann transport with three-phonon scattering and randomly sampled four-phonon processes, after a fit of force constants to given forces (23 atoms, 343 three-phonon q-points): 1.9 min on 16 vCPUs (AMD EPYC).", "Together these used 3.8 vCPU-hours."]}}